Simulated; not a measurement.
{"formula": "CsLiSe", "space_group": "P4/nmm", "property": "effective masses", "method": {"name": "r²SCAN+rVV10 without spin–orbit coupling or phonons, as the bare bands' conductivity masses, averaged over each edge's carriers at 300 K", "program": "The DFT code and BoltzTraP2 26.3.1", "known_error": "In our tests against HSE06 with spin–orbit coupling, r²SCAN's mean masses were 8% off for the electrons of 12 semiconductors and 13% off for the holes of nine, which were mostly too light."}, "notes": ["A carrier's mass is the harmonic mean over directions.", "The distance to the next band is the least at one k-point, among the states within 0.1 eV of the edge.", "Spin–orbit coupling splits a degenerate valence top, and can make the holes' density-of-states mass lighter.", "Values are capped at 50 mₑ. A heavier mass is only rough, and the interpolation's noise can make it far too light.", "The remaining notes are on the crystal's structure and ground state.", "The gap in r²SCAN+rVV10 is typically 20 to 30% too narrow, by our tests."], "values": {"electron_mass_mₑ": 0.72, "electron_masses_by_direction_mₑ": {"in the ab plane": 0.48, "along c": "over 50"}, "electron_density_of_states_mass_mₑ": 1.7, "effective_density_of_conduction_states_at_300_K_per_cm3": 5.8e+19, "conduction_bottom_at": "Z", "distance_to_the_next_conduction_band_eV": 0.45, "hole_mass_mₑ": 1.4, "hole_masses_by_direction_mₑ": {"in the ab plane": 1.0, "along c": 5.1}, "hole_density_of_states_mass_mₑ": 2.7, "effective_density_of_valence_states_at_300_K_per_cm3": 1.1e+20, "valence_top_at": "Z", "distance_to_the_next_valence_band_eV": 0.0}, "structure": {"origin_choice": 2, "cell": {"a": 4.645, "c": 7.874}, "sites": [["Cs", "2c", 0.25, 0.25, 0.346], ["Li", "2a", 0.75, 0.25, 0], ["Se", "2c", 0.25, 0.25, 0.8326]], "relaxed_in": "r²SCAN+rVV10", "starting_structure": "a calculated one, made by putting other elements into a structure from the Materials Project or the Crystallography Open Database and relaxing it with the learned potential PET-OMat"}, "ground_state": {"method": "r²SCAN+rVV10", "program": "dft", "energy_above_hull_meV_per_atom": 0, "magnetic_order": "none"}, "notes_on_the_results": {"notes": ["Electrons, whose edge lies at Z: 0.48 mₑ in the ab plane and 950 along c, with a harmonic mean of 0.72. Their density-of-states mass, with all bands and valleys, is 1.74 mₑ. At the edge's own wavevector, the next band lies 1.52 eV higher. Among the states within 0.1 eV of the edge, that vertical distance falls to about 0.45 eV.", "Two bands meet at the valence top, to within 5 meV.", "The remaining notes are on the crystal's structure and ground state.", "An estimate puts this formula's other structure higher. It rests on a stored DFT result in the DFT code's r²SCAN, shifted by a fit to the scale of the DFT code's r²SCAN+rVV10. Only the shift depends on a structure that a learned potential relaxed."]}, "run_times": {"this_property": ["r²SCAN+rVV10 single point with band energies (6 atoms, 75 k-points, bands at 40 k-points): 7 s on 4 vCPUs (Intel Xeon).", "r²SCAN+rVV10 single point with band energies, 5 runs (6 atoms, 75 k-points): from 3 s (bands at 320 k-points) to 21 s (bands at 247 k-points) on 16 vCPUs, summing to 42 s.", "BoltzTraP2, band interpolation and Boltzmann transport (6 atoms, 5 bands, 655 irreducible k-points): 15 s on 4 vCPUs (Intel Xeon).", "Together these used 13 vCPU-minutes."]}}